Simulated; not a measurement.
{"formula": "Fe2Al3", "space_group": "I4/mmm", "property": "magnetocrystalline anisotropy and orbital moments", "method": {"name": "r²SCAN with spin–orbit coupling, in the projected form, by second variation, summed by tetrahedra", "program": "dft", "known_error": "On 20 ferromagnetic metals in our tests, given their measured structures and orders, it had the measured easy direction for 16 and the anisotropy constant within a factor of two for 10, but another order can reverse its sign. r²SCAN has no unique form for spins that can tilt. On 60 random magnets with small cells, in the DFT code but with smearing, older PAW data and coarser k-meshes, the spin–orbit part in its multicollinear form, which we trust less, differed from the projected form's by a median of 21%, and had the other sign for 6. In the projected form, second variation came within 10% of self-consistent runs for 56 of the 58 of those that had both."}, "notes": ["The anisotropy is for 0 K, and includes the dipolar energy. We haven't tested the orbital moments against measurements.", "The remaining notes are on the crystal's structure and ground state.", "r²SCAN puts the magnetic metals Cr, Fe and Co too low in energy beside many of their compounds, so one that has been made can seem unstable, most of all where that element is among its competing phases.", "r²SCAN can give a metal moments that are too large, or that the real one lacks, and can choose the wrong order."], "structure": {"cell": {"a": 2.956, "c": 14.215}, "sites": [["Fe", "4e", 0, 0, 0.3987], ["Al", "2a", 0, 0, 0], ["Al", "4e", 0, 0, 0.1894]], "relaxed_in": "r²SCAN", "starting_structure": "a calculated one from the Alexandria database"}, "values": {"anisotropy_constant_MJ_per_m3": 0.23, "anisotropy_energy_meV_per_magnetic_atom": 0.045, "easy_axis": "[1 −1 0]", "hard_axis": "[110]", "direction_is_clear_of_the_k_point_error": true, "orbital_moments_μB": {"spins along [1 −1 0]": {"Fe": 0.049}, "spins along c": {"Fe": 0.041}}}, "ground_state": {"method": "r²SCAN", "program": "dft", "energy_above_hull_meV_per_atom": 56, "magnetic_order": "antiferromagnetic"}, "notes_on_the_results": {"notes": ["In the calculated order, spins are opposed in all of the Fe–Fe pairs at 2.88 Å and in all at 2.96 Å. The real crystal's pattern can be another.", "Spin–orbit coupling is added to the collinear state by second variation. In r²SCAN the spin moments within atomic spheres are Fe ±1.26 μB.", "The easiest direction is [1 −1 0]. Spins along c cost 0.045 meV per magnetic atom more, and along [110], the hardest, 0.063. The barrier between the first two is K = 0.232 MJ/m³, to within about 0.032 from the k-points and how they are summed. The order has less symmetry than the crystal, and this is for the domain whose spins are reversed by the shortest step along [1 −1 1] and kept by that along [111].", "In meV per magnetic atom, the energy along c less that along [1 −1 0] is made of +0.050 from spin–orbit coupling in second variation with smearing, −0.004 from removing the smearing and −0.001 from the dipolar fields between the atoms (without a sample's shape). Half the change in each element's spin–orbit energy is Fe +0.052, Al −0.003. That splits what two elements cause together equally between them, and would add up to the first part if second order were exact.", "Orbital moments are means over a site's atoms, projected on orthogonalised (Löwdin) atomic orbitals, in second variation, and positive where parallel to the atom's spin.", "The dipolar part is summed over the spin density of the run without spin–orbit coupling. It leaves out each atom's field on itself, taking an atom to be all the points that lie nearest to it.", "In its projected form, r²SCAN sees the spin density only along the direction that is being tested, so a tilt of the spins away from that direction has no exchange field.", "The finest k-mesh has 2,592 points. The directions' energies are summed on it by tetrahedra, which have no smearing but converge more slowly with the k-mesh. The density, the spin and orbital moments and the elements' shares have a Gaussian smearing of 0.1 eV. The PAW data and the cutoff, of 561 eV, are the defaults of the DFT code."]}, "run_times": {"this_property": ["r²SCAN single point (10 atoms, 324 k-points, spin-polarised): 24 s on 4 vCPUs (Intel Xeon).", "NumPy and SciPy, dipolar sum over the spin density: 6 s on 4 vCPUs (Intel Xeon).", "r²SCAN single point with force-theorem magnetic anisotropy, continued from the converged state (10 atoms, 324 k-points, 2,592-point k-mesh for the non-self-consistent bands, spin-polarised): 4.3 min on 4 vCPUs (Intel Xeon).", "Together these used 19 vCPU-minutes."]}}